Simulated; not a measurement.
{"formula": "Cs2PtU3O12", "space_group": "R-3m", "property": "effective masses", "method": {"name": "r²SCAN without spin–orbit coupling or phonons, as the bare bands' conductivity masses, averaged over each edge's carriers at 300 K", "program": "The DFT code and BoltzTraP2 26.3.1"}, "notes": ["A carrier's mass is the harmonic mean over directions.", "The distance to the next band is the least at one k-point, among the states within 0.1 eV of the edge.", "A density-of-states mass gives the effective density of states at 300 K, and can lie under the conductivity mass where a band isn't parabolic.", "Values are capped at 50 mₑ. A heavier mass is only rough, and the interpolation's noise can make it far too light.", "In reality an actinide's 5f bands are much changed by spin–orbit coupling and by correlation, which are left out, so the figures for any edge that is made of them are only a rough guide.", "Coordinates of k are in the reciprocal axes of the conventional cell.", "The remaining notes are on the crystal's structure and ground state.", "Where empty 5f levels set the gap, that in r²SCAN can be far narrower than a hybrid functional's, and we haven't tested it against measurement.", "With spin–orbit coupling a gap in r²SCAN is usually too narrow, so it needn't be nearer the real one than the gap without."], "caution": "Some of these results are doubtful; see the notes after them.", "structure": {"cell": {"a": 7.887, "c": 18.059}, "sites": [["Cs", "6c", 0, 0, 0.3716], ["Pt", "3a", 0, 0, 0], ["U", "9d", 0.5, 0, 0.5], ["O", "18h", 0.1201, 0.8799, 0.9385], ["O", "18h", 0.1267, 0.8733, 0.194]], "relaxed_in": "r²SCAN", "starting_structure": "a calculated one from the Alexandria database"}, "values": {"electron_mass_mₑ": 19, "electron_masses_by_direction_mₑ": {"in the ab plane": 14, "along c": "over 50"}, "electron_density_of_states_mass_mₑ": 12, "effective_density_of_conduction_states_at_300_K_per_cm3": 1.1e+21, "conduction_bottom_at": "Γ", "distance_to_the_next_conduction_band_eV": 0.0, "hole_mass_mₑ": 1.6, "hole_masses_by_direction_mₑ": {"in the ab plane": 1.3, "along c": 3.0}, "hole_density_of_states_mass_mₑ": 1.7, "effective_density_of_valence_states_at_300_K_per_cm3": 5.6e+19, "valence_top_at": "zone-boundary point k = (0, 0, 1.5)", "distance_to_the_next_valence_band_eV": 0.2}, "ground_state": {"method": "r²SCAN", "program": "dft", "energy_above_hull_meV_per_atom": 0, "magnetic_order": "none"}, "notes_on_the_results": {"notes": ["Electrons, whose edge lies at Γ: 13.5 mₑ in the ab plane and 130 along c, with a harmonic mean of 19.3. Their density-of-states mass, with all bands and valleys, is 12.1 mₑ. At the edge's own wavevector, the next band lies 0.19 eV higher. Among the states within 0.1 eV of the edge, that vertical distance falls to zero.", "HSE06 puts the conduction bottom at zone-boundary point k = (0, 0, 1.5), so the electrons' masses may differ from these.", "With spin–orbit coupling the valence top is at Γ, so the holes' masses may differ from these.", "The gap of these bands, 1.49 eV, is well under HSE06's with spin–orbit coupling, 2.75, so their edges may be other states than the real ones, or have other shapes."], "on_the_method": {"known_error": "We have no test on bands as narrow as its electrons', whose masses depend strongly on the functional, and whose real carriers often hop as small polarons."}}, "run_times": {"this_property": ["r²SCAN single point with band energies (18 atoms, 3×3×3 k-mesh, bands at 31 k-points): 20 s on 4 vCPUs (Intel Xeon).", "r²SCAN single point with band energies, 3 runs (18 atoms, 3×3×3 k-mesh): from 7 s (bands at 77 k-points) to 41 s (bands at 320 k-points) on 16 vCPUs, summing to 74 s.", "BoltzTraP2, band interpolation and Boltzmann transport (18 atoms, 9 bands, 72 irreducible k-points): 5 s on 4 vCPUs (AMD EPYC).", "Together these used 21 vCPU-minutes."]}}